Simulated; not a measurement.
{"formula": "BiS2", "space_group": "C2/m", "property": "refractive index and optical absorption", "method": {"name": "r²SCAN+rVV10 by independent particles, moved to HSE06's gap, without excitons, local fields, phonons or spin–orbit coupling", "program": "dft", "known_error": "In our tests on 54 crystals with direct gaps over 1.2 eV, it missed the refractive index measured below the gap by 3% on average, while Abbe numbers were about a quarter too high, and absorption near the edge was often only half the measured."}, "notes": ["Local fields would lower the index and the absorption most for light polarised perpendicular to its layers. In our tests on four layered semiconductors, that index less the one within the layers was 0.2 to 0.6 too high, so a large birefringence may be half the real one, and a small one many times too small or of the wrong sign. If p, d or f levels of Bi form a band edge, spin–orbit coupling mixes them, which can brighten a weak or forbidden transition, though not one that parity forbids, and can shrink the spread between polarisations.", "The onsets share the error of HSE06's gap. In our tests on 56 compounds of Tl, Pb or Bi, HSE06 without spin–orbit coupling missed the measured gap by 0.5 eV on average, and was usually too wide.", "Coordinates of k are in the reciprocal axes of the conventional cell.", "The remaining notes are on the crystal's structure and ground state.", "A crystal with this formula and space group has been made, but this one began from another, predicted structure, and needn't have the same arrangement of atoms.", "Without spin–orbit coupling, the gap in r²SCAN+rVV10 of a compound of Pb, Bi or Po can be far wider than the real one, as it is in PbTe and Bi₂Te₃.", "With spin–orbit coupling a gap in r²SCAN+rVV10 is usually too narrow, so it needn't be nearer the real one than the gap without."], "caution": "Some of these results are doubtful; see the notes after them.", "structure": {"cell": {"a": 14.992, "b": 4.052, "c": 5.616, "beta": 110.62}, "sites": [["Bi", "4i", 0.1539, 0, 0.0991], ["S", "4i", 0.2122, 0, 0.7136], ["S", "4i", 0.4789, 0, 0.1613]], "relaxed_in": "r²SCAN+rVV10", "starting_structure": "a calculated one from the Alexandria database"}, "values": {"refractive_index_at_long_wavelengths": 3.01, "electronic_permittivity": 9.06, "refractive_index_at_589_nm": 3.55, "refractive_index_at_589_nm_by_polarisation": {"nearly perpendicular to the ab plane": 3.17, "at 9° from a": 3.63, "along b": 3.83}, "birefringence_at_long_wavelengths": 0.295, "birefringence_at_589_nm": 0.652, "abbe_number": null, "onset_of_direct_absorption_at_1_per_μm_eV": 2.13, "onset_above_band_gap_eV": 0.39, "onset_of_direct_absorption_at_10_per_μm_eV": 2.53, "direct_absorption_at_589_nm_per_μm": 0.36, "efficiency_of_an_ideal_solar_cell_0.5_μm_thick_by_direct_absorption_percent": 15.6}, "ground_state": {"method": "r²SCAN+rVV10", "program": "dft", "energy_above_hull_meV_per_atom": 48, "magnetic_order": "none"}, "notes_on_the_results": {"notes": ["Every transition is moved up by 0.42 eV, which makes the least direct gap 2.10 eV, as in HSE06. The band gap in HSE06 is 1.75 eV, and without phonons nothing is absorbed between the two.", "The transition across r²SCAN+rVV10's least direct gap, at a point near k = (1, 0.36, −0.5), is weak: its Kane energy 2|p|²/m is 0.72 eV, as a mean over polarisations. The first transition at that point whose mean Kane energy is 1 eV or more lies 0.49 eV higher.", "Some polarisation reaches 1 per μm at 2.11 eV, and at 2.27 eV all of them do, a spread of 0.16 eV. The first polarisation lies along b and the last at 5° from c, 90° apart.", "Up to 9 eV, the mean ε₂, smoothed, has a peak of 17 at 4.6 eV.", "Light of 589 nm lies above the direct gap, so the index there is the real part of a complex one, which we haven't tested and which can change fast with the wavelength. The mean index rises by 0.4828 from 656 to 486 nm, for an Abbe number of 5.3, which doesn't count, since the crystal absorbs at or near those wavelengths.", "Sunlight (AM1.5G) offers 21.2 mA/cm² above the band gap of 1.75 eV, of which a film 500 nm thick on a mirror, with no reflection at its front, absorbs 11.8 by direct transitions. With only the radiative loss of a perfect absorber with that gap, a film's efficiency would be 15.6%. With so indirect a gap a real film also absorbs with a phonon's help, as silicon does, and could be far more efficient.", "Spin–orbit coupling, which is left out, narrows the least direct gap by 0.48 eV, and may move the onsets by as much. The absorption at 589 nm could then be much stronger. A solar cell's efficiency could be far from this one.", "The remaining notes are on the crystal's structure and ground state.", "Another structure of this formula, one from the Materials Project in space group C2/m too but with its atoms arranged differently, lies 36 meV per atom below the crystal."]}, "run_times": {"this_property": ["HSE06 single point with band energies (6 atoms, 135 k-points, bands at 9 k-points): 35 s on 16 vCPUs (Intel Xeon).", "r²SCAN+rVV10 single point with independent-particle optics, 2 runs (6 atoms, 135 k-points): 13 s (1 k-point for the optics, 12 empty bands) and 4.8 min (30 empty bands) on 4 vCPUs (AMD EPYC).", "Together these used 29 vCPU-minutes."]}}